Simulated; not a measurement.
{"formula": "Rh2Ir3", "space_group": "I4/mmm", "property": "plasma frequency and Fermi velocity", "method": {"name": "r²SCAN", "program": "The DFT code and BoltzTraP2 26.3.1", "known_error": "In our tests on 28 metals, its plasma frequencies missed the measured ones by 13% in the median and were mostly too high, most of all in the magnets Fe and FeSn, at 1.7 and 2.6 times the measured."}, "notes": ["BoltzTraP2 interpolated the bands from 1872 irreducible k-points. The sums over the Fermi surface are at 300 K, without spin–orbit coupling. The plasma frequency is Drude's, unscreened. All electrons are taken to have one mean free path λ, which isn't calculated. Correlations that make electrons heavier are left out."], "structure": {"cell": {"a": 2.704, "c": 19.151}, "sites": [["Rh", "4e", 0, 0, 0.4005], ["Ir", "2a", 0, 0, 0], ["Ir", "4e", 0, 0, 0.2007]], "relaxed_in": "r²SCAN", "starting_structure": "a calculated one from the Alexandria database"}, "values": {"plasma_frequency_eV": 9.26, "rms_fermi_velocity_1e5_m_per_s": 6.7, "resistivity_times_mean_free_path_1e-16_ohm_m2": 4.05, "lowest_plasma_frequency_eV": 8.62, "highest_plasma_frequency_eV": 9.56, "resistivity_times_mean_free_path_along_best_axis_1e-16_ohm_m2": 3.74, "resistivity_times_mean_free_path_along_worst_axis_1e-16_ohm_m2": 4.86}, "ground_state": {"method": "r²SCAN", "program": "dft", "energy_above_hull_meV_per_atom": 11, "magnetic_order": "none"}, "notes_on_the_results": {"notes": ["The plasma frequency is 9.56 eV in the ab plane and 8.62 along c, with a root mean square of 9.26. On their own k-mesh, these sums have 1.02 states per eV and atom at the Fermi level.", "The resistivity times λ is 3.74 × 10⁻¹⁶ Ω m² in the ab plane and 4.86 along c, with a harmonic mean of 4.05."]}, "run_times": {"this_property": ["r²SCAN single point with band energies, 5 runs (5 atoms, 675 k-points): from 14 s (bands at 119 k-points) to 23 s (bands at 320 k-points) on 4 vCPUs (AMD EPYC), summing to 95 s.", "r²SCAN single point with band energies, 3 runs (5 atoms, 675 k-points): from 9 s (bands at 684 k-points) to 9 s (bands at 936 k-points) on 16 vCPUs (AMD EPYC), summing to 27 s.", "BoltzTraP2, band interpolation and Boltzmann transport, 4 runs (5 atoms): from 19 s (11 bands, 273 irreducible k-points) to 41 s (12 bands, 1,872 irreducible k-points) on 4 vCPUs, summing to 1.7 min.", "Together these used 20 vCPU-minutes."]}}